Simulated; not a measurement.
{"film": "amorphous Ga–Zn oxide (Ga:Zn = 5:1)", "defect": "one H in an oxygen vacancy", "method": "Plane-wave PAW DFT in VASP 6.6.1, with the potentials In_d, Ga_d_GW, Zn, O and H, at 450 eV, in a periodic amorphous cell of about 72 metal atoms, made self-consistent at the one k-point (¼, ¼, ¼). Each run begins with a rough one in PBEsol, which in a charged cell gives a BRMIX warning, as it starts from neutral atoms. Every run is a single point at a structure that r²SCAN relaxed in our DFT code, in a cell that a learned potential had quenched. A defect's structure is a minimum from a search about one site. It needn't be the lowest there, nor its charge the stable one. The cell has one defect for about 100 O, and a uniform background cancels any charge. Its O are matched to the perfect film's by the least movement, which also names any vacant site, and a distance from the defect is from the nearest of that site and its H. r²SCAN and LAK are meta-GGAs, and HSE06 is a screened hybrid. A quadrupole coupling, as NMR sees it, is C_Q = eQV_zz/h, where V_zz is the largest principal value in size of the electric field gradient at the nucleus, with the atoms at rest and no spin. η is that tensor's asymmetry, from 0 to 1, and near 1 the sign of C_Q means little. Q is 2.85783 for ²H, −25.58 for ¹⁷O, 772 for ¹¹⁵In, 107 for ⁷¹Ga and 122 for ⁶⁷Zn, in mb (Pyykkö, Mol. Phys. 116, 1328, 2018), the last good to 8%. The cores are frozen, so their polarisation is left out. The atoms described are any H, any hydroxyl's O, the nearest metal to any H on metal and, where electrons are trapped, the nearby metal or pair of metals whose spheres gain most s electrons in r²SCAN. Beside an H, those must also match the metals that hold the electrons in our DFT code. If that leaves no O or no metal, the most changed one is added, which is that within 4 Å whose 1s level the defect moves most, up or down. In, Ga and Zn count as bonded to O within 2.65, 2.35 and 2.5 Å, and to H within 2.45, 2.2 and 2.25, and H to O within 1.3.", "film's_making": "The film is modelled by 8 cubic, periodic and stoichiometric cells of 174 atoms, with no surface and no hydrogen of their own. A learned potential cooled each from a melt, at 10 K/ps from 1,900 to 700 K, at no pressure. r²SCAN relaxed the cells to zero pressure, though a cube keeps a shear stress of about 1 GPa, and aged them: it put a vacancy (neutral, and +2) or a proton at each O, or a hydride beside each metal atom, relaxed, undid that and relaxed again, and kept any form that was over 0.04 eV lower with no O–O or metal–metal bond. A wider search can still find lower ones. A sputtered or ALD film isn't made so, and its structure may differ.", "known_errors": "Against PySCF's r²SCAN with all electrons in 11 small molecules, the gradients at In, Ga and Zn were on average 10 to 12% too small with the usual potentials, and 2 to 4% with semicore ones, which free the next s and p shells. With either they were about 4% too small at O, and 3% too large at H. In four cells of amorphous InGaZnO₄, semicore potentials raised In's by 10%, Ga's by 9% and Zn's by 4%. No value here is corrected for that. In five defects' cells with the usual potentials, a cutoff of 600 eV or four k-points moved an element's in r²SCAN by under 1% on average. No larger cell was tried, and no second code has repeated a film.", "lab_check": "Against seven measured couplings of Zn, Ga and O in crystalline oxides and hydroxides, r²SCAN's median miss was 20%, which misses our bar of 15%, LAK's 20% and HSE06's 18%. r²SCAN's were 20 to 26% too small at three Ga, 43% at the one Zn, and up to 17% too large at three O. With semicore potentials, which we tried afterwards, its median miss was 18%. We found none at In or H, or in a film.", "series": "Quadrupole couplings: single H atoms in oxygen vacancies in amorphous Ga–Zn oxide (Ga:Zn = 5:1)", "cell": {"name": "cell 1, site 154", "atoms_with_no_defect": "Ga60 Zn12 O102", "side_Å": 12.77, "film's_density_g/cm³": 5.2}, "charge": "+1", "hydrogen_is": "H on metal", "metals_about_the_vacant_site_in_the_perfect_film": "Ga2Zn", "atoms_within_4_Å_of_the_defect_or_described_below,_by_their_numbers_in_this_cell,_xyz_in_Å": "the vacant site: 0.18 0.32 -0.12; H 173: 0.00 0.00 0.00; Ga 50: -0.45 -0.19 1.56; Ga 53: 0.41 -1.17 -1.49; O 105: -1.40 -0.88 -2.01; O 130: 2.01 -0.46 -2.05; O 169: 0.43 -2.72 -0.43; O 125: -1.89 -1.91 0.73; O 74: 0.09 1.34 2.51; O 123: 0.44 -1.65 2.25; O 137: -2.81 0.66 0.01; Ga 31: -2.67 -1.05 -0.69; O 117: -1.48 3.06 0.63; Ga 19: -2.38 2.31 -0.75; O 72: -2.06 -0.16 2.63; Ga 1: 1.60 -2.72 1.26; O 163: 2.92 -1.74 0.35; O 75: 2.61 0.61 2.27; Zn 70: 0.03 3.21 1.77; O 152: 2.81 2.84 -0.23; O 96: -1.68 2.50 -2.53; Ga 59: 3.03 2.25 1.54; Ga 32: -1.16 -3.69 0.11; O 109: 1.02 2.31 -3.33; Ga 11: 3.70 -1.12 -1.21; O 139: 0.69 -2.40 -3.07", "nuclei": [{"nucleus": "²H of atom 173", "is": "an H on metal", "neighbours_(and_how_many_O_each_metal_has)": "Ga at 1.64 Å (3 O), Ga at 1.94 Å (4 O); nearest O at 2.60 and 2.78 Å", "C_Q_MHz": {"r²SCAN": 0.07, "LAK": 0.073, "HSE06": 0.073}, "η": {"r²SCAN": 0.14, "LAK": 0.14, "HSE06": 0.14}}, {"nucleus": "¹⁷O of atom 152", "is": "the most changed O within 4 Å", "neighbours_(and_how_many_O_each_metal_has)": "Ga at 1.88 Å (5 O), Ga at 1.89 Å (4 O), Ga at 1.90 Å (4 O)", "from_the_defect_Å": 3.65, "in_the_perfect_film": "Ga at 1.96 Å (4 O), Ga at 1.97 Å (5 O), Ga at 1.98 Å (4 O), Zn at 2.15 Å (4 O)", "moved_from_there_Å": 0.24, "in_the_perfect_film_in_r²SCAN": {"C_Q_MHz": 2.4, "η": 0.72}, "C_Q_MHz": {"r²SCAN": 4.74, "LAK": 4.36, "HSE06": 4.94}, "η": {"r²SCAN": 0.74, "LAK": 0.78, "HSE06": 0.73}}, {"nucleus": "⁷¹Ga of atom 50", "is": "the nearest metal to an H on metal", "neighbours": "O at 1.85, 1.88 and 1.93 Å; H at 1.64 Å; nearest metal Ga at 3.06 Å", "from_the_defect_Å": 1.64, "in_the_perfect_film": "O at 1.85, 1.86, 1.88 and 1.97 Å; nearest metal Ga at 2.98 Å", "moved_from_there_Å": 0.1, "in_the_perfect_film_in_r²SCAN": {"C_Q_MHz": -16.5, "η": 0.92}, "C_Q_MHz": {"r²SCAN": 18.0, "LAK": 18.2, "HSE06": 18.3}, "η": {"r²SCAN": 0.36, "LAK": 0.35, "HSE06": 0.34}}], "other_atoms_within_4_Å": {"columns": "the atom (and its neighbours), its distance from the defect in Å, C_Q in MHz in the perfect film in r²SCAN, the same here in r²SCAN, LAK and HSE06, and η here in r²SCAN", "rows": ["Ga 53 (4 O and 1 H, was 5 O) 1.94 15.7 -22.4 -22.7 -23.6 0.70", "O 105 (Ga3) 2.60 5.59 5.80 5.39 6.03 0.31", "O 130 (Ga3) 2.78 3.74 4.62 4.37 -4.69 0.98", "O 169 (Ga4) 2.78 2.70 3.40 3.28 3.47 0.76", "O 125 (Ga3) 2.78 3.72 3.61 3.45 3.73 0.79", "O 74 (Ga2Zn, was Ga3) 2.82 3.40 5.36 5.10 5.48 0.07", "O 123 (Ga2Zn) 2.83 6.09 6.02 5.73 6.15 0.47", "O 137 (Ga3) 2.89 6.66 6.05 5.71 6.21 0.39", "Ga 31 (4 O) 2.95 -7.9 -10.2 -10.3 -10.8 0.70", "O 117 (GaZn2) 3.29 6.26 -5.40 -5.05 -5.61 0.95", "Ga 19 (4 O) 3.30 26.4 -16.6 -16.5 -17.4 0.78", "O 72 (Ga3, was Ga4) 3.34 -1.03 -3.26 -3.14 -3.38 0.74", "Ga 1 (5 O) 3.40 13.5 12.5 12.9 13.0 0.61", "O 163 (Ga3) 3.42 5.42 5.41 5.07 5.61 0.32", "O 75 (Ga3) 3.42 6.08 6.35 5.95 6.54 0.28", "Zn 70 (4 O) 3.46 15.5 40.0 41.0 40.3 0.51", "O 96 (Ga3) 3.75 5.52 6.70 6.31 6.89 0.53", "Ga 59 (4 O) 3.83 17.1 19.6 19.4 20.1 0.34", "Ga 32 (5 O) 3.87 -7.7 7.7 8.0 8.1 0.87", "O 109 (Ga3, was Ga2Zn) 3.87 5.68 5.40 5.14 5.52 0.85", "Ga 11 (5 O) 3.96 -9.9 -10.7 -10.7 -11.0 0.37", "O 139 (Ga4) 3.96 -2.69 -2.76 -2.71 -2.80 0.85"]}, "run_times": ["r²SCAN ground state, with core levels and field gradients, in VASP, 2 runs (174 atoms): 357 to 551 s each on 16 vCPUs (AMD EPYC, Intel Xeon).", "LAK ground state, with core levels and field gradients, in VASP (174 atoms): 802 s on 16 vCPUs (AMD EPYC).", "HSE06 ground state, with core levels and field gradients, in VASP (174 atoms): 2,422 s on 16 vCPUs (AMD EPYC)."]}